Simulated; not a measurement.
{"formula": "Sr3SiO", "space_group": "Pnma", "property": "point defect", "of": {"defect": "B on Si's site"}, "method": {"name": "HSE06 supercell at one k-point, with the atoms held where r²SCAN+rVV10 left them after a search in PBEsol, and corrected for its size", "program": "VASP 6.6.1, with our DFT code for the band gap and the permittivities, and pydefect 0.10.1 for the correction", "known_error": "Only two deep acceptors' levels were checked, which were 0.06 and 0.13 eV deeper than measured."}, "notes": ["Charges from +1 to −1 were calculated, in a supercell of 60 atoms whose images lie 10.0 Å apart. There, at one mean-value k-point, away from Γ, VASP relaxed seven defect structures with PBEsol, and then, with r²SCAN+rVV10, the best at each charge that the defect held. A relaxation stops, often at its first step in the second functional, once it is predicted to gain under 4 meV more in the first or 8 meV in the second, and that gain is counted. One that runs out of steps may have up to 50 meV left. The size correction (after Kumagai and Oba) uses a static permittivity of 24 to 28 by axis, from our DFT code's perturbation theory with r²SCAN. That functional gives this crystal a direct gap of only 0.50 eV, so the permittivity is a rough one, from a coarse k-mesh that avoids the points of high symmetry.", "Each charge's spin was chosen in PBEsol, at a k-point that splits degenerate levels, so a higher one may be the true one. Only the nearest neighbours are listed, so longer bonds may be left out."], "caution": "Some of these results are doubtful; see the notes after them.", "values": {"host_band_gap_eV": 0.7, "stable_charges": [1, 0, -1], "transition_levels": [{"charges": "+1/0", "above_valence_band_eV": 0.03, "below_conduction_band_eV": 0.68}, {"charges": "0/-1", "above_valence_band_eV": 0.33, "below_conduction_band_eV": 0.37}]}, "structure": {"cell": {"a": 7.099, "b": 10.046, "c": 7.103}, "sites": [["Sr", "4c", 0.0069, 0.25, 0.0559], ["Sr", "8d", 0.2237, 0.0289, 0.7234], ["Si", "4c", 0.4811, 0.25, -0.0042], ["O", "4a", 0, 0, 0]], "relaxed_in": "r²SCAN+rVV10", "starting_structure": "a measured one from the Crystallography Open Database"}, "ground_state": {"method": "r²SCAN+rVV10", "program": "our DFT code", "energy_above_hull_meV_per_atom": 0, "magnetic_order": "none"}, "notes_on_the_results": {"notes": ["VASP then ran HSE06 on four of the defect's structures and on the perfect cell, with the atoms held. Those are the states that were stable in r²SCAN or might become so, and the hybrid hasn't tested any other charge. The valence-band top is the perfect cell's highest level, moved by r²SCAN's step from its k-point to the true top, and the gap of 0.7 eV is HSE06's by our DFT code.", "As the Fermi level rises through the gap, the defect's charge goes from +1 to 0, then −1. (+1/0) lies 0.03 eV above the valence-band top and 0.68 eV below the conduction-band bottom. (0/−1) lies 0.33 eV above the valence-band top and 0.37 eV below the conduction-band bottom.", "Counting from the valence-band top, the study from r²SCAN+rVV10's energies, in the same gap, has (+1/0) at 0.05 eV; (0/−1) at 0.37 eV.", "At a charge of −1, it has 8 Sr at 2.95 to 3.58 Å, where Si had 9 Sr at 3.19 to 3.76 Å (of which 1 Sr is now 4.06 Å away). At a charge of 0, with one unpaired electron and 53% of the atoms' spin on one B, it has 8 Sr at 2.97 to 3.56 Å, where Si had 9 Sr at 3.19 to 3.76 Å (of which 1 Sr is now 4.12 Å away). At a charge of +1, with two unpaired electrons and 59% of the atoms' spin on one B, it has 8 Sr at 3.02 to 3.63 Å, where Si had 9 Sr at 3.19 to 3.76 Å (of which 1 Sr is now 4.08 Å away).", "The level (+1/0) lies so near the valence-band top that the charge +1 may not be stable.", "The remaining notes are on the crystal's structure and ground state.", "In r²SCAN+rVV10, a gap as narrow as this crystal's is often half the real one, or less."]}, "run_times": {"this_property": ["Our DFT code, r²SCAN single point, 2 runs (20 atoms): 13 s (24 k-points) and 24 s (72 k-points) on 4 vCPUs (AMD EPYC).", "Our DFT code, r²SCAN single point with band energies (20 atoms, 54 k-points, bands at 74 k-points): 15 s on 16 vCPUs (AMD EPYC).", "Our DFT code, r²SCAN single point with band energies, 2 runs (20 atoms): 17 s (54 k-points, bands at 5 k-points) and 17 s (32 k-points, bands at 4 k-points) on 4 vCPUs (AMD EPYC).", "Our DFT code, HSE06 single point (20 atoms, 32 k-points): 62 s on 32 vCPUs (AMD EPYC).", "Our DFT code, r²SCAN DFPT permittivity and Born charges with their ground state (20 atoms, 3×3×3 k-mesh): 3.2 min on 16 vCPUs (AMD EPYC).", "Our DFT code, r²SCAN DFPT Γ-point phonons with their ground state (20 atoms, 3×3×3 k-mesh): 28 min on 16 vCPUs (AMD EPYC).", "pydefect, finite-size charge corrections, 15 runs: 2 to 4 s each on 4 vCPUs, summing to 39 s.", "Its runs, timed or not, include those on the perfect crystal, and the semilocal search for the defect's structures."]}}